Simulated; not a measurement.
{"formula": "LiSH·H2O", "space_group": "C2/m", "property": "spin–orbit splittings at the band edges", "method": {"name": "r²SCAN with spin–orbit coupling", "program": "dft", "known_error": "In our tests on 11 semiconductors with no atom heavier than tellurium, r²SCAN's split-off energies were typically 5% under the measured ones (in Carrier and Wei, arXiv:cond-mat/0403409), while its gaps are usually too narrow, and its spin splittings have had only one test against measurement (Sakano et al., arXiv:1205.3005)."}, "notes": ["The bands, and so the gap, were made self-consistent with spin–orbit coupling, with no atom moved.", "The crystal has an inversion, which with time reversal keeps every level twofold, so no band's spins are split.", "Coordinates of k are in the reciprocal axes of the conventional cell.", "The remaining notes are on the crystal's structure and ground state.", "The gap in r²SCAN+rVV10 is typically 20 to 30% too narrow, by our tests."], "structure": {"cell": {"a": 8.798, "b": 9.011, "c": 3.584, "beta": 105.17}, "sites": [["Li", "4g", 0, 0.1658, 0], ["O", "4h", 0, 0.2701, 0.5], ["H", "4i", 0.2757, 0, 0.8305], ["H", "8j", 0.0912, 0.3382, 0.584], ["S", "4i", 0.2306, 0, 0.1617]], "relaxed_in": "r²SCAN+rVV10", "starting_structure": "a calculated one, made by putting other elements into a structure from the Materials Project or the Crystallography Open Database and relaxing it with the learned potential PET-OMat"}, "values": {"r²SCAN_gap_without_the_coupling_eV": 4.79, "r²SCAN_gap_with_the_coupling_eV": 4.79, "valence_top_at": "zone-boundary point k = (0, 0, 0.5)", "conduction_bottom_at": "Γ", "valence_spin_splitting_meV": 0, "valence_spin_splitting_coefficient_α_eV_Å": 0, "conduction_spin_splitting_meV": 0, "conduction_spin_splitting_coefficient_α_eV_Å": 0}, "ground_state": {"method": "r²SCAN+rVV10", "program": "dft", "energy_above_hull_meV_per_atom": 0, "magnetic_order": "none"}, "notes_on_the_results": {"notes": ["Without the coupling, neither edge is a threefold level that lies clear of the other bands, so no split-off energy is given."]}, "run_times": {"this_property": ["r²SCAN single point, 2 runs (12 atoms): 6 s (81 k-points) and 9 s (288 k-points) on 4 vCPUs (Intel Xeon).", "r²SCAN single point with band energies (12 atoms, 81 k-points, bands at 156 k-points): 3 s on 16 vCPUs (AMD EPYC).", "r²SCAN single point with band energies, 2 runs (12 atoms, 81 k-points): 5 s (bands at 20 k-points) and 7 s (bands at 10 k-points) on 4 vCPUs (Intel Xeon).", "r²SCAN+SOC single point with band energies (12 atoms, 81 k-points, with a search for the band edges over many further k-points): 7 s on 16 vCPUs (Intel Xeon).", "Together these used 4.5 vCPU-minutes."]}}